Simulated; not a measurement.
{"formula": "Rb3TeO4F", "space_group": "P-43m", "property": "refractive index and optical absorption", "method": {"name": "r²SCAN by independent particles, moved to HSE06's gap, without excitons, local fields, phonons or spin–orbit coupling", "program": "dft", "known_error": "In our tests on 54 crystals with direct gaps over 1.2 eV, it missed the refractive index measured below the gap by 3% on average, while Abbe numbers were about a quarter too high, and absorption near the edge was often only half the measured."}, "notes": ["If p, d or f levels of Te form a band edge, spin–orbit coupling mixes them, which can brighten a weak or forbidden transition, though not one that parity forbids.", "The remaining notes are on the crystal's structure and ground state.", "The gap in r²SCAN is typically 20 to 30% too narrow, by our tests."], "structure": {"cell": {"a": 5.896}, "sites": [["Rb", "3c", 0, 0.5, 0.5], ["Te", "1a", 0, 0, 0], ["O", "4e", 0.1783, 0.1783, 0.1783], ["F", "1b", 0.5, 0.5, 0.5]], "relaxed_in": "r²SCAN", "starting_structure": "a calculated one, made by putting other elements into a structure from the Materials Project or the Crystallography Open Database and relaxing it with the learned potential PET-OMat"}, "values": {"refractive_index_at_long_wavelengths": 1.56, "electronic_permittivity": 2.42, "refractive_index_at_589_nm": 1.57, "abbe_number": 44, "onset_of_direct_absorption_at_1_per_μm_eV": 5.15, "onset_above_band_gap_eV": 0.05, "onset_of_direct_absorption_at_10_per_μm_eV": 5.92, "direct_absorption_at_589_nm_per_μm": 0, "efficiency_of_an_ideal_solar_cell_0.5_μm_thick_by_direct_absorption_percent": 0.0}, "ground_state": {"method": "r²SCAN", "program": "dft", "energy_above_hull_meV_per_atom": 18, "magnetic_order": "none"}, "notes_on_the_results": {"notes": ["Every transition is moved up by 1.38 eV, which makes the least direct gap 5.10 eV, as in HSE06. That is also its band gap.", "The transition across r²SCAN's least direct gap, at Γ, is weak: its Kane energy 2|p|²/m is 0.65 eV, as a mean over polarisations. That is summed over the 3 transitions within about 0.03 eV of the lowest. The first transition at that point whose mean Kane energy is 1 eV or more lies 0.77 eV higher.", "Up to 12 eV, the mean ε₂, smoothed by 0.1 eV, has peaks of 3.3 at 6.7 eV, 2.7 at 9.0 eV, 2.7 at 11.0 eV and 2.1 at 11.8 eV.", "The onsets share the error of HSE06's gap. In our tests on crystals other than halides to which it gave 4 to 6 eV, HSE06 missed 14 measured band gaps by 0.4 eV on average, nearly always too narrow, and 28 edges of absorption by as much, either way."]}, "run_times": {"this_property": ["HSE06 single point (9 atoms, 32 k-points): 15 s on 16 vCPUs (Intel Xeon).", "r²SCAN single point with independent-particle optics (9 atoms, 5×5×5 k-mesh, 76 bands, k·p interpolation between the k-points): 27 s on 4 vCPUs (Intel Xeon).", "r²SCAN single point with independent-particle optics (9 atoms, 5×5×5 k-mesh, 1 k-point for the optics, 21 empty bands): 9 s on 4 vCPUs (Intel Xeon).", "Together these used 6.4 vCPU-minutes."]}}